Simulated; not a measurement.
{"formula": "Mg2SnVO6", "space_group": "P1", "property": "Bader charges", "method": {"name": "r²SCAN+U (U = 1 eV on V), with Bader's analysis of the density", "program": "our DFT code", "known_error": "In our tests on over 100 crystals, our DFT code's and VASP's mean charges of an element differed by 0.01 e in the median, and by about 0.3 e at most, in perchlorates, where our DFT code's match a calculation with all the electrons."}, "notes": ["Sites are numbered by element in the order of the structure's list, and are given only where an element's atoms differ by 0.05 e or more.", "A Bader charge is not an oxidation state: in a salt it's usually smaller, and in an alloy it also counts how the atoms share the space.", "Our own script averages the atoms' charges, and gives any maximum of the density on a bond between two like atoms of a non-metal or metalloid to those atoms.", "The values leave out spin–orbit coupling.", "The remaining notes are on the crystal's structure and ground state.", "r²SCAN+U can choose the wrong magnetic order, or give one to a crystal that really has none.", "A U can give moments to a compound with one d electron that really has none, as it does the metal SrVO₃, and VO₂, whose ions really pair."], "structure": {"cell": {"a": 5.107, "b": 5.133, "c": 5.451, "alpha": 62.19, "beta": 62.4, "gamma": 60.71}, "sites": [["Mg", "1a", 0, 0, 0], ["Mg", "1a", 0.4945, 0.5075, 0.5037], ["Sn", "1a", 0.791, 0.7901, 0.6346], ["V", "1a", 0.2914, 0.2998, 0.1275], ["O", "1a", 0.088, 0.4002, 0.8375], ["O", "1a", 0.1776, 0.9257, 0.3249], ["O", "1a", 0.3938, 0.6885, 0.8293], ["O", "1a", 0.5479, 0.2015, 0.32], ["O", "1a", 0.6745, 0.0974, 0.8292], ["O", "1a", 0.9088, 0.5825, 0.3209]], "relaxed_in": "r²SCAN+U (U = 1 eV on V)", "starting_structure": "a calculated one from the Alexandria database"}, "values": {"mean_charges_e": {"Mg": 1.76, "Sn": 2.54, "V": 2.24, "O": -1.38}, "charges_of_unlike_sites_e": {"O1": -1.41, "O2": -1.38, "O3": -1.4, "O4": -1.29, "O5": -1.41, "O6": -1.39}, "mean_basin_volumes_Å3": {"Mg": 4.6, "Sn": 10.1, "V": 7.0, "O": 13.1}}, "ground_state": {"method": "r²SCAN+U", "program": "our DFT code", "energy_above_hull_meV_per_atom": 52, "magnetic_order": "ferromagnetic"}, "run_times": {"this_property": ["Our DFT code, r²SCAN+U single point with Bader charges (10 atoms, 432 k-points, spin-polarised): 54 s on 16 vCPUs (AMD EPYC)."]}}